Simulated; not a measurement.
{"series": "XPS lines: interstitial H beside site 237 in a stack of HfO₂/SiO₂ on Si(001), and in stacks of the same bonding, by the high-κ layer's share of Zr", "what_changes": "the high-κ layer's share of Zr. The atom with the hole differs too, as each member says", "about": "These values are gathered from the members' own records, and the series may have further members that aren't given here. A pair of members is compared in the methods that have both. The methods disagree on it if two put it in opposite orders, each by more than any stated margin, and it's otherwise too close to tell if one is within that margin. Signs are counted likewise. A percentage is null where the mean size is within the margin. Agreement between methods doesn't show that they're right.", "quantities": [{"quantity": "the change that the defect makes in an atom's O 1s binding energy, in eV, with the defect in charge +1", "methods_and_checks": ["XPS binding energies by ΔSCF in VASP 6.6.1, with plane waves to 420 eV and PAW potentials, in the screened hybrid HSE06, the meta-GGA r²SCAN and the GGA PBEsol, each self-consistent. A binding energy is the total energy with one core electron taken from one atom, less the ground state's, with the atoms held. The valence electrons relax about the hole. The hole is spherical and has no spin, and the other core electrons are frozen, so there are no multiplets, spin–orbit splittings, satellites or widths. The structures were relaxed beforehand in our DFT code's HSE06. The runs have the one k-point (¼, ¼, ¼). The electron leaves the cell, and the hole's periodic images are removed by this study's own solution of Komsa and Pasquarello's model, with the layers' calculated optical permittivities. That leaves a lone hole at its nearest interface, with the thick layer on each side going on for ever, and with any layer of under 8.5 Å between them as it is. No layer has free carriers. The defect has the lowest form that a search found near its site, from starts that were built by rule or proposed by learned potentials. It's named as it was built, and its bonds show what it became. Only a few of the added and near atoms have a hole. Most near ones were picked for a bond to an added atom or for the largest change of their potential in our DFT code, so they aren't typical. Each charge has the spin that a search for lower electronic states found in our DFT code, and keeps it with the hole. Of the charges that stayed at the defect, those given are up to three that HSE06 has lowest as the Fermi level crosses the gap of Si, with the one at its top, and the neutral one of a bare O vacancy. None under −4 was tried, and those over +4 only for some impurities and added protons. The defect's own images are removed by that model too, with static permittivities, and its cell is lined up with the clean stack at the far atoms. Each binding energy is calculated as a difference from the same line in a gas, and put on an absolute scale by the measured O 1s at 539.9 eV in H₂O (as given in Huang, J. Chem. Theory Comput., 20, 7990, 2024). A shift uses no measured value. The valence edge of Si is its bulk's, at the layer's middle in the clean stack, in each functional's own bands, and a crystal's includes spin–orbit coupling. Its distance from this cell's last filled level is our DFT code's, with r²SCAN's for PBEsol. A measurement from the Fermi level is higher by that level's height over the edge. Against measurements, this study's HSE06 values (r²SCAN's at metals) were off on average by 0.32 eV (28.4%) in 55 shifts of atoms at interfaces or defects (with the right sign in 50 of the 51 of 0.3 eV or more), 0.33 eV (12.1%) in 16 shifts between layers (with the right sign in 16 of the 16 of 0.3 eV or more) and 0.42 eV (42% of a typical shift of 1 eV) in 38 lines counted from another element's or from a metal's Fermi level. Our marks are 25% with nine right signs in ten for each of the first two groups, and 0.5 eV for the third. By those, the first misses. Without GeO₂'s values, whose miss led us to change Ge's PAW file, the first group was 0.29 eV (26.6%) off, and the first misses. 49 more measured values have no calculated one. A measured peak's assignment to a bonding is itself often inferred, and some were measured on another shell, as Ga's and Ge's 3d. Of the shifts in the first two groups, O's 12 were 0.50 eV (32.1%) off. As a test of the frozen core, HSE06's shifts between gas molecules were set against all-electron ΔSCF in PySCF: O 1s was, on average over 15 shifts, 0.02 eV (1%) off. Each value is one atom's, in one small model, and atoms of one bonding differ by a few tenths of an eV in a glass. The core is frozen but for the hole."], "members": [{"member": "0%: interstitial H, 1.3 Å into the amorphous SiO₂ from interface 1: O100, 2.5 Å from the defect's centre, with bonds to two Si"}, {"member": "100%: interstitial H, 1.0 Å into the amorphous SiO₂ from interface 1: O237, 1.7 Å from the defect's centre, with bonds to two Si", "HSE06": 0.85, "r²SCAN": 0.83, "PBEsol": 0.78}, {"member": "100%: interstitial H, 1.0 Å into the amorphous SiO₂ from interface 1: O97, bonded to the added H, with bonds to two Si and one H", "HSE06": 2.85, "r²SCAN": 2.78, "PBEsol": 2.57}]}, {"quantity": "the change that the defect makes in an atom's Si 2p binding energy, in eV, with the defect in charge +1", "methods_and_checks": ["XPS binding energies by ΔSCF in VASP 6.6.1, with plane waves to 420 eV and PAW potentials, in the screened hybrid HSE06, the meta-GGA r²SCAN and the GGA PBEsol, each self-consistent. A binding energy is the total energy with one core electron taken from one atom, less the ground state's, with the atoms held. The valence electrons relax about the hole. The hole is spherical and has no spin, and the other core electrons are frozen, so there are no multiplets, spin–orbit splittings, satellites or widths. The structures were relaxed beforehand in our DFT code's HSE06. The runs have the one k-point (¼, ¼, ¼). The electron leaves the cell, and the hole's periodic images are removed by this study's own solution of Komsa and Pasquarello's model, with the layers' calculated optical permittivities. That leaves a lone hole at its nearest interface, with the thick layer on each side going on for ever, and with any layer of under 8.5 Å between them as it is. No layer has free carriers. The defect has the lowest form that a search found near its site, from starts that were built by rule or proposed by learned potentials. It's named as it was built, and its bonds show what it became. Only a few of the added and near atoms have a hole. Most near ones were picked for a bond to an added atom or for the largest change of their potential in our DFT code, so they aren't typical. Each charge has the spin that a search for lower electronic states found in our DFT code, and keeps it with the hole. Of the charges that stayed at the defect, those given are up to three that HSE06 has lowest as the Fermi level crosses the gap of Si, with the one at its top, and the neutral one of a bare O vacancy. None under −4 was tried, and those over +4 only for some impurities and added protons. The defect's own images are removed by that model too, with static permittivities, and its cell is lined up with the clean stack at the far atoms. Each binding energy is calculated as a difference from the same line in a gas, and put on an absolute scale by the measured Si 2p at 107.3 eV in SiH₄ (as given in Ozaki, arXiv:1607.05544, 2016). A shift uses no measured value. The valence edge of Si is its bulk's, at the layer's middle in the clean stack, in each functional's own bands, and a crystal's includes spin–orbit coupling. Its distance from this cell's last filled level is our DFT code's, with r²SCAN's for PBEsol. A measurement from the Fermi level is higher by that level's height over the edge. Against measurements, this study's HSE06 values (r²SCAN's at metals) were off on average by 0.32 eV (28.4%) in 55 shifts of atoms at interfaces or defects (with the right sign in 50 of the 51 of 0.3 eV or more), 0.33 eV (12.1%) in 16 shifts between layers (with the right sign in 16 of the 16 of 0.3 eV or more) and 0.42 eV (42% of a typical shift of 1 eV) in 38 lines counted from another element's or from a metal's Fermi level. Our marks are 25% with nine right signs in ten for each of the first two groups, and 0.5 eV for the third. By those, the first misses. Without GeO₂'s values, whose miss led us to change Ge's PAW file, the first group was 0.29 eV (26.6%) off, and the first misses. 49 more measured values have no calculated one. A measured peak's assignment to a bonding is itself often inferred, and some were measured on another shell, as Ga's and Ge's 3d. Of the shifts in the first two groups, Si's 36 were 0.20 eV (10.8%) off. As a test of the frozen core, HSE06's shifts between gas molecules were set against all-electron ΔSCF in PySCF: Si 2p was, on average over 5 shifts, 0.26 eV (12%) too large. Each value is one atom's, in one small model, and atoms of one bonding differ by a few tenths of an eV in a glass. The core is frozen but for the hole."], "members": [{"member": "0%: interstitial H, 1.3 Å into the amorphous SiO₂ from interface 1: Si138, 4.5 Å from the defect's centre, with bonds to four O", "HSE06": 0.08, "r²SCAN": 0.06, "PBEsol": 0.04}, {"member": "0%: interstitial H, 1.3 Å into the amorphous SiO₂ from interface 1: Si89, bonded to the added H, with bonds to two O, one H and one Si", "PBEsol": 0.4}, {"member": "100%: interstitial H, 1.0 Å into the amorphous SiO₂ from interface 1: Si89, 4.4 Å from the defect's centre, with bonds to two O and two Si", "HSE06": 0.28, "r²SCAN": 0.26, "PBEsol": 0.21}]}, {"quantity": "the change that the defect makes in an atom's O 1s binding energy, in eV, with the defect in charge −1", "methods_and_checks": ["XPS binding energies by ΔSCF in VASP 6.6.1, with plane waves to 420 eV and PAW potentials, in the screened hybrid HSE06, the meta-GGA r²SCAN and the GGA PBEsol, each self-consistent. A binding energy is the total energy with one core electron taken from one atom, less the ground state's, with the atoms held. The valence electrons relax about the hole. The hole is spherical and has no spin, and the other core electrons are frozen, so there are no multiplets, spin–orbit splittings, satellites or widths. The structures were relaxed beforehand in our DFT code's HSE06. The runs have the one k-point (¼, ¼, ¼). The electron leaves the cell, and the hole's periodic images are removed by this study's own solution of Komsa and Pasquarello's model, with the layers' calculated optical permittivities. That leaves a lone hole at its nearest interface, with the thick layer on each side going on for ever, and with any layer of under 8.5 Å between them as it is. No layer has free carriers. The defect has the lowest form that a search found near its site, from starts that were built by rule or proposed by learned potentials. It's named as it was built, and its bonds show what it became. Only a few of the added and near atoms have a hole. Most near ones were picked for a bond to an added atom or for the largest change of their potential in our DFT code, so they aren't typical. Each charge has the spin that a search for lower electronic states found in our DFT code, and keeps it with the hole. Of the charges that stayed at the defect, those given are up to three that HSE06 has lowest as the Fermi level crosses the gap of Si, with the one at its top, and the neutral one of a bare O vacancy. None under −4 was tried, and those over +4 only for some impurities and added protons. The defect's own images are removed by that model too, with static permittivities, and its cell is lined up with the clean stack at the far atoms. Each binding energy is calculated as a difference from the same line in a gas, and put on an absolute scale by the measured O 1s at 539.9 eV in H₂O (as given in Huang, J. Chem. Theory Comput., 20, 7990, 2024). A shift uses no measured value. The valence edge of Si is its bulk's, at the layer's middle in the clean stack, in each functional's own bands, and a crystal's includes spin–orbit coupling. Its distance from this cell's last filled level is our DFT code's, with r²SCAN's for PBEsol. A measurement from the Fermi level is higher by that level's height over the edge. Against measurements, this study's HSE06 values (r²SCAN's at metals) were off on average by 0.32 eV (28.4%) in 55 shifts of atoms at interfaces or defects (with the right sign in 50 of the 51 of 0.3 eV or more), 0.33 eV (12.1%) in 16 shifts between layers (with the right sign in 16 of the 16 of 0.3 eV or more) and 0.42 eV (42% of a typical shift of 1 eV) in 38 lines counted from another element's or from a metal's Fermi level. Our marks are 25% with nine right signs in ten for each of the first two groups, and 0.5 eV for the third. By those, the first misses. Without GeO₂'s values, whose miss led us to change Ge's PAW file, the first group was 0.29 eV (26.6%) off, and the first misses. 49 more measured values have no calculated one. A measured peak's assignment to a bonding is itself often inferred, and some were measured on another shell, as Ga's and Ge's 3d. Of the shifts in the first two groups, O's 12 were 0.50 eV (32.1%) off. As a test of the frozen core, HSE06's shifts between gas molecules were set against all-electron ΔSCF in PySCF: O 1s was, on average over 15 shifts, 0.02 eV (1%) off. Each value is one atom's, in one small model, and atoms of one bonding differ by a few tenths of an eV in a glass. The core is frozen but for the hole."], "members": [{"member": "0%: interstitial H, 2.2 Å into the amorphous SiO₂ from interface 1: O100, 3.1 Å from the defect's centre, with bonds to two Si", "note": "With the defect in charge −1, 4 bonds beyond the defect's own atoms have formed or broken, so the changes include a rearrangement of the stack.", "HSE06": -0.08, "r²SCAN": -0.08, "PBEsol": -0.06}, {"member": "100%: interstitial H, 2.8 Å into the amorphous SiO₂ from interface 1: O237, 2.1 Å from the defect's centre, with bonds to one Si and one Zr", "note": "With the defect in charge −1, O237 lies 1.4 Å from its own site in the clean stack."}, {"member": "100%: interstitial H, 2.8 Å into the amorphous SiO₂ from interface 1: O97, 3.2 Å from the defect's centre, with bonds to two Si", "note": "With the defect in charge −1, O237 lies 1.4 Å from its own site in the clean stack.", "r²SCAN": -0.1, "PBEsol": -0.07}]}, {"quantity": "the change that the defect makes in an atom's Si 2p binding energy, in eV, with the defect in charge −1", "methods_and_checks": ["XPS binding energies by ΔSCF in VASP 6.6.1, with plane waves to 420 eV and PAW potentials, in the screened hybrid HSE06, the meta-GGA r²SCAN and the GGA PBEsol, each self-consistent. A binding energy is the total energy with one core electron taken from one atom, less the ground state's, with the atoms held. The valence electrons relax about the hole. The hole is spherical and has no spin, and the other core electrons are frozen, so there are no multiplets, spin–orbit splittings, satellites or widths. The structures were relaxed beforehand in our DFT code's HSE06. The runs have the one k-point (¼, ¼, ¼). The electron leaves the cell, and the hole's periodic images are removed by this study's own solution of Komsa and Pasquarello's model, with the layers' calculated optical permittivities. That leaves a lone hole at its nearest interface, with the thick layer on each side going on for ever, and with any layer of under 8.5 Å between them as it is. No layer has free carriers. The defect has the lowest form that a search found near its site, from starts that were built by rule or proposed by learned potentials. It's named as it was built, and its bonds show what it became. Only a few of the added and near atoms have a hole. Most near ones were picked for a bond to an added atom or for the largest change of their potential in our DFT code, so they aren't typical. Each charge has the spin that a search for lower electronic states found in our DFT code, and keeps it with the hole. Of the charges that stayed at the defect, those given are up to three that HSE06 has lowest as the Fermi level crosses the gap of Si, with the one at its top, and the neutral one of a bare O vacancy. None under −4 was tried, and those over +4 only for some impurities and added protons. The defect's own images are removed by that model too, with static permittivities, and its cell is lined up with the clean stack at the far atoms. Each binding energy is calculated as a difference from the same line in a gas, and put on an absolute scale by the measured Si 2p at 107.3 eV in SiH₄ (as given in Ozaki, arXiv:1607.05544, 2016). A shift uses no measured value. The valence edge of Si is its bulk's, at the layer's middle in the clean stack, in each functional's own bands, and a crystal's includes spin–orbit coupling. Its distance from this cell's last filled level is our DFT code's, with r²SCAN's for PBEsol. A measurement from the Fermi level is higher by that level's height over the edge. Against measurements, this study's HSE06 values (r²SCAN's at metals) were off on average by 0.32 eV (28.4%) in 55 shifts of atoms at interfaces or defects (with the right sign in 50 of the 51 of 0.3 eV or more), 0.33 eV (12.1%) in 16 shifts between layers (with the right sign in 16 of the 16 of 0.3 eV or more) and 0.42 eV (42% of a typical shift of 1 eV) in 38 lines counted from another element's or from a metal's Fermi level. Our marks are 25% with nine right signs in ten for each of the first two groups, and 0.5 eV for the third. By those, the first misses. Without GeO₂'s values, whose miss led us to change Ge's PAW file, the first group was 0.29 eV (26.6%) off, and the first misses. 49 more measured values have no calculated one. A measured peak's assignment to a bonding is itself often inferred, and some were measured on another shell, as Ga's and Ge's 3d. Of the shifts in the first two groups, Si's 36 were 0.20 eV (10.8%) off. As a test of the frozen core, HSE06's shifts between gas molecules were set against all-electron ΔSCF in PySCF: Si 2p was, on average over 5 shifts, 0.26 eV (12%) too large. Each value is one atom's, in one small model, and atoms of one bonding differ by a few tenths of an eV in a glass. The core is frozen but for the hole."], "members": [{"member": "0%: interstitial H, 2.2 Å into the amorphous SiO₂ from interface 1: Si138, bonded to the added H, with bonds to three O and one H", "note": "With the defect in charge −1, 4 bonds beyond the defect's own atoms have formed or broken, so the changes include a rearrangement of the stack.", "HSE06": -0.49, "PBEsol": -0.43}, {"member": "0%: interstitial H, 2.2 Å into the amorphous SiO₂ from interface 1: Si89, 4.1 Å from the defect's centre, with bonds to two O and two Si", "note": "With the defect in charge −1, 4 bonds beyond the defect's own atoms have formed or broken, so the changes include a rearrangement of the stack.", "HSE06": -0.05, "r²SCAN": -0.05, "PBEsol": -0.04}, {"member": "100%: interstitial H, 2.8 Å into the amorphous SiO₂ from interface 1: Si89, 5.8 Å from the defect's centre, with bonds to two O and two Si", "note": "With the defect in charge −1, O237 lies 1.4 Å from its own site in the clean stack.", "HSE06": -0.06, "r²SCAN": -0.05, "PBEsol": -0.03}]}]}